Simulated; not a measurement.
{"formula": "LiIrSb", "space_group": "P4/nmm", "property": "Mössbauer parameters", "of": {"nucleus": "121Sb"}, "method": {"name": "r²SCAN", "program": "dft", "known_error": "In our tests its isomer shifts missed 16 measured ones by 0.5 mm/s on average, and its quadrupole couplings missed 83 measured ones of various elements, three of them Sb's, by 10% in the median."}, "notes": ["The parameters are for atoms at rest. Velocities are for the γ ray of 37.13 keV. The coupling is eQVzz, for the ground level's tabulated quadrupole moment Q of −543 mb (Stone, IAEA, INDC(NDS)-0833, 2021).", "The isomer shift is against InSb, from the density at the nucleus by a straight line that is fitted to the measured shifts of 16 sites. In our tests that line put InSb itself at +0.47 mm/s, and not at zero. How well it ranks similar crystals hasn't been tested.", "Spin–orbit coupling is left out, which can move the gradients at and beside Ir and Sb. In our tests it moved some heavy elements' by next to nothing, and Bi's in Bi₂Se₃ by over half."], "structure": {"origin_choice": 2, "cell": {"a": 4.163, "c": 6.353}, "sites": [["Li", "2c", 0.25, 0.25, 0.2836], ["Ir", "2a", 0.75, 0.25, 0], ["Sb", "2c", 0.25, 0.25, 0.7421]], "relaxed_in": "r²SCAN", "starting_structure": "a calculated one from the Alexandria database"}, "values": {"sites": {"Sb": {"isomer_shift_mm_per_s": 0.93, "quadrupole_coupling_mm_per_s": 5.72, "Vzz_1e21_V_per_m2": -13.0, "asymmetry": 0, "Vzz_axis": "along c (towards a neighbouring Li)"}}}, "ground_state": {"method": "r²SCAN", "program": "dft", "energy_above_hull_meV_per_atom": 0, "magnetic_order": "none"}, "notes_on_the_results": {"notes": ["By Löwdin's projections, Sb's valence shell holds 1.65 s and 3.62 p electrons, of which the p orbital along the axis of Vzz holds 1.29 electrons, and the two across it 1.16 each on average. These counts move charge from anions to cations, so they compare only between sites with like neighbours, and to about 0.03 electron. In our tests an imbalance of under 0.2 electron followed the gradient poorly. In a few test crystals an s electron was worth about −19 mm/s of shift, and a p electron +1."]}, "run_times": {"this_property": ["r²SCAN single point with electric field gradients (6 atoms, 3,528 k-points): 12 s on 16 vCPUs (Intel Xeon).", "r²SCAN single point with electric field gradients (6 atoms, 1,690 k-points): 23 s on 4 vCPUs (Intel Xeon).", "r²SCAN single point (6 atoms, 810 k-points): 19 s on 4 vCPUs (Intel Xeon).", "Together these used 6.0 vCPU-minutes."]}}